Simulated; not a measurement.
{"formula": "RhPt2Zn8", "space_group": "Immm", "property": "plasma frequency and Fermi velocity", "method": {"name": "r²SCAN", "program": "The DFT code and BoltzTraP2 26.3.1", "known_error": "In our tests on 28 metals, its plasma frequencies missed the measured ones by 13% in the median and were mostly too high, most of all in the magnets Fe and FeSn, at 1.7 and 2.6 times the measured."}, "notes": ["BoltzTraP2 interpolated the bands from 221 irreducible k-points. The sums over the Fermi surface are at 300 K, without spin–orbit coupling. The plasma frequency is Drude's, unscreened. All electrons are taken to have one mean free path λ, which isn't calculated. Correlations that make electrons heavier are left out."], "structure": {"cell": {"a": 4.131, "b": 6.857, "c": 11.157}, "sites": [["Rh", "2a", 0, 0, 0], ["Pt", "4i", 0, 0, 0.2937], ["Zn", "4h", 0, 0.1954, 0.5], ["Zn", "4j", 0.5, 0, 0.1455], ["Zn", "8l", 0, 0.2926, 0.1444]], "relaxed_in": "r²SCAN", "starting_structure": "a calculated one from the Alexandria database"}, "values": {"plasma_frequency_eV": 5.46, "rms_fermi_velocity_1e5_m_per_s": 7.17, "resistivity_times_mean_free_path_1e-16_ohm_m2": 12.7, "lowest_plasma_frequency_eV": 3.63, "highest_plasma_frequency_eV": 6.69, "resistivity_times_mean_free_path_along_best_axis_1e-16_ohm_m2": 9.27, "resistivity_times_mean_free_path_along_worst_axis_1e-16_ohm_m2": 23.3}, "ground_state": {"method": "r²SCAN", "program": "dft", "energy_above_hull_meV_per_atom": 18, "magnetic_order": "none"}, "notes_on_the_results": {"notes": ["The plasma frequency is 6.69 eV along a, 5.60 along b and 3.63 along c, with a root mean square of 5.46. On their own k-mesh, these sums have 0.32 states per eV and atom at the Fermi level.", "The resistivity times λ is 9.27 × 10⁻¹⁶ Ω m² along a, 11.8 along b and 23.3 along c, with a harmonic mean of 12.7."]}, "run_times": {"this_property": ["r²SCAN single point with band energies, 3 runs (11 atoms, 300 k-points): from 12 s (bands at 98 k-points) to 18 s (bands at 320 k-points) on 16 vCPUs (AMD EPYC), summing to 44 s.", "BoltzTraP2, band interpolation and Boltzmann transport, 2 runs (11 atoms, 6 bands): 7 s (221 irreducible k-points) and 9 s (98 irreducible k-points) on 4 vCPUs (AMD EPYC).", "Together these used 13 vCPU-minutes."]}}